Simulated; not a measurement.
{"formula": "Ba2ThTiS6", "space_group": "C2/m", "property": "relaxed structure and formation energy", "method": {"name": "r²SCAN+rVV10", "program": "our DFT code"}, "notes": ["A learned potential took the relaxation's first steps, and DFT finished it. No distortion of lower symmetry was looked for, except any that an order of spins or orbitals brings, so the crystal may be unstable against one.", "The values with spin–orbit coupling rest on a further run, with no atom moved. All the others leave it out. In our tests on ThN and ThTe, the coupling raised the formation energy by 0.01 eV per atom in our DFT code, but by 0.06 and 0.03 in VASP.", "The hull is built from a list of measured and predicted phases of these elements, in the same method. Most of those were relaxed by a learned potential and then loosely by DFT, which in a few left the potential's cell as it was.", "In our tests the cohesive energies of 22 transition metals missed by 0.4 eV per atom on average, and a compound carries its elements' errors in proportion.", "In our tests the cohesive energies of Th to Cm missed by up to 1 eV per atom.", "A label such as S1 counts that element's sites, in the structure's order.", "The formation energy is relative to bcc Ba, fcc Th, ω-Ti (lower in r²SCAN+rVV10 than its usual form) and orthorhombic S₈.", "Our list of phases has no other structure of this formula, so none was compared.", "Thorium has no stable isotope, so this crystal is radioactive."], "caution": "Some of these results are doubtful; see the notes after them.", "structure": {"cell": {"a": 12.291, "b": 7.092, "c": 7.274, "beta": 125.22}, "sites": [["Ba", "4i", 0.2457, 0, 0.7373], ["Th", "2a", 0, 0, 0], ["Ti", "2d", 0, 0.5, 0.5], ["S", "4i", 0.2659, 0, 0.1895], ["S", "8j", 0.0417, 0.262, 0.3082]], "relaxed_in": "r²SCAN+rVV10", "before_relaxation": {"source": "a calculated one from the Alexandria database", "space_group": "C2/m", "cell": {"a": 12.387, "b": 7.15, "c": 7.308, "beta": 125.13}, "sites": [["Ba", "4i", 0.2458, 0, 0.7362], ["Th", "2a", 0, 0, 0], ["Ti", "2d", 0, 0.5, 0.5], ["S", "4i", 0.2654, 0, 0.1906], ["S", "8j", 0.0408, 0.2619, 0.3068]]}}, "values": {"formation_energy_eV_per_atom": -2.132, "energy_above_hull_meV_per_atom": 81, "cohesive_energy_eV_per_atom": 5.55, "band_gap_eV": 1.08, "gap_is_direct": true, "least_direct_gap_eV": 1.08, "density_g_per_cm3": 4.79, "volume_Å3_per_atom": 25.9, "magnetic_order": "none", "formation_energy_with_spin_orbit_eV_per_atom": -2.132, "band_gap_with_spin_orbit_eV": 1.07, "least_direct_gap_with_spin_orbit_eV": 1.07, "dimensions_of_bonding": 3, "is_polar": false, "nearest_neighbours_Å": {"Ti–S": 2.43, "Th–S": 2.72, "Ba–S": 3.15}, "neighbours": {"Ba": "11 S at 3.15 to 3.99 Å [1 more S at 4.13 Å]", "Th": "6 S at 2.72 Å [ThS₆ octahedron, angles 86 to 94°]", "Ti": "6 S at 2.43 Å [TiS₆ octahedron]", "S1": "1 Ti at 2.43 Å, 1 Th at 2.72 Å and 3 Ba (1 at 3.15 and 2 at 3.60 Å)", "S2": "1 Ti at 2.43 Å, 1 Th at 2.72 Å and 4 Ba (2 at 3.23 to 3.28 and 2 at 3.83 to 3.99 Å)"}, "lowest_mixture_of_other_formulas": [{"formula": "BaTh2S5", "space_group": "P2_1/c", "share_of_atoms": 0.4, "formation_energy_eV_per_atom": -2.423, "structure_is_from": "the Materials Project"}, {"formula": "Ba2TiS4", "space_group": "Pnma", "share_of_atoms": 0.35, "formation_energy_eV_per_atom": -2.139, "structure_is_from": "the Materials Project"}, {"formula": "BaTiS3", "space_group": "Cc", "share_of_atoms": 0.25, "formation_energy_eV_per_atom": -1.979, "structure_is_from": "Alexandria"}], "energy_above_that_mixture_meV_per_atom": 81}, "notes_on_the_results": {"notes": ["Through its 11 S, Ba shares faces with 4 Ba, 3 Th and 3 Ti, edges with 2 Ba, 1 Th and 1 Ti, and corners with 10 Ba. Through its 6 S, Th shares faces with 6 Ba, edges with 2 Ba, and corners with 6 Ti. Through its 6 S, Ti shares faces with 6 Ba, edges with 2 Ba, and corners with 6 Th.", "No moments survive from a start with parallel spins.", "The band gap is direct, at the zone-boundary point k = (1, 0, 0). Here k is in the reciprocal axes of the conventional cell.", "At its size, the gap in r²SCAN+rVV10 is typically 20 to 40% too narrow, by our tests, and can be under half the real one."], "on_the_method": {"known_error": "On compounds with a large volume per atom in our tests, it missed measured formation enthalpies by 0.06 eV per atom and volumes by 1.7% on average. Its competing phases and elements may have used any of our builds. Put on one zero, their energies agreed within 0.13 meV per atom in nine of ten, but about one magnetic run in fifty ended in another state."}}, "run_times": {"relaxation_and_ground_state": ["The learned potential PET-MAD, first guess at the structure, which DFT may not use (10 atoms): 7 s on 4 vCPUs (AMD EPYC).", "Our DFT code, r²SCAN+rVV10 single point, 3 runs (10 atoms): from 10 s (48 k-points, spin-polarised) to 20 s (144 k-points) on 4 vCPUs, summing to 43 s.", "Our DFT code, r²SCAN+rVV10 relaxation (10 atoms, 48 k-points, 5 steps): 8 s on 16 vCPUs (Intel Xeon).", "Our DFT code, r²SCAN+rVV10 single point with band energies (10 atoms, 48 k-points, bands at 77 k-points): 8 s on 16 vCPUs (Intel Xeon).", "Our DFT code, r²SCAN+rVV10 single point with band energies (10 atoms, 48 k-points, bands at 10 k-points): 13 s on 4 vCPUs (Intel Xeon).", "Our DFT code, r²SCAN+rVV10+SOC single point with band energies (10 atoms, 3×3×3 k-mesh, bands at 9 k-points): 8 s on 16 vCPUs (Intel Xeon).", "Together these used 11 vCPU-minutes."]}}